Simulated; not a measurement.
{"formula": "Y2Fe6Ge3", "space_group": "P-62m", "property": "band gap", "method": {"name": "HSE06, without phonons or spin–orbit coupling", "program": "dft", "known_error": "In our tests HSE06 closed several narrow gaps, of up to 0.3 eV, and an optical one of 0.75 eV. A zero can also be false where the real crystal has a lower symmetry."}, "notes": ["The remaining notes are on the crystal's structure and ground state.", "r²SCAN puts the magnetic metals Cr, Fe and Co too low in energy beside many of their compounds, so one that has been made can seem unstable, most of all where that element is among its competing phases.", "r²SCAN can give a metal moments that are too large, or that the real one lacks, and can choose the wrong order."], "caution": "The crystal's structure or ground state is in some doubt; see the notes after the results.", "values": {"band_gap_eV": 0.0}, "structure": {"cell": {"a": 7.138, "c": 4.03}, "sites": [["Y", "2c", "1/3", "2/3", 0], ["Fe", "3f", 0.1898, 0, 0], ["Fe", "3g", 0.7597, 0, 0.5], ["Ge", "3g", 0.3997, 0, 0.5]], "relaxed_in": "r²SCAN", "starting_structure": "a calculated one from the Alexandria database"}, "ground_state": {"method": "r²SCAN", "program": "dft", "energy_above_hull_meV_per_atom": 111, "band_gap_eV": 0.0, "magnetic_order": "antiferromagnetic"}, "notes_on_the_results": {"notes": ["The remaining notes are on the crystal's structure and ground state.", "In its magnetic order, a distortion strains the crystal by up to 0.5% and shifts atoms by up to 0.08 Å, which is averaged out in the structure that is given."]}, "run_times": {"this_property": ["HSE06 single point with band energies (22 atoms, 48 k-points, bands at 7 k-points, spin-polarised): 2.9 min on 32 vCPUs (AMD EPYC).", "HSE06 single point (22 atoms, 48 k-points, spin-polarised): 2.5 min on 16 vCPUs (AMD EPYC).", "Together these used 2.2 vCPU-hours."]}}